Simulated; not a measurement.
{"title": "Infrared bands before and after a step. SiH₂Cl₂(g) → SiHCl₂* + H*, at an adatom and the nearest rest atom (bare Si and bare Si) on Si(111)-2×2 with adatoms", "sort": "dissociative adsorption", "process": "epitaxy on Si from the vapour, or its doping, pretreatment or contamination", "equation": "SiH₂Cl₂(g) → SiHCl₂* + H*", "surface": "Si(111)-2×2 with adatoms: one adatom over a second-layer atom (the T4 site) and one rest atom in each 2×2 unit, as a model of the clean face's larger reconstruction. It is clean. The site is an adatom and the nearest rest atom (Si and Si), which are bare. In the equation, * marks a group on the surface.", "molecules": ["dichlorosilane"], "series": [{"series": "dissociative adsorption, as the face changes (reaction: SiH₂Cl₂(g) → SiHCl₂* + H*; crystal: Si; cover of the other sites: none)", "what_changes": "the face", "here": "(111)-2×2 with adatoms, at an adatom and the nearest rest atom (bare Si and bare Si)"}, {"series": "dissociative adsorption, as the reaction changes (crystal: Si; face: (111)-2×2 with adatoms; cover of the other sites: none; at an adatom and the nearest rest atom (bare Si and bare Si))", "what_changes": "the reaction", "here": "SiH₂Cl₂(g) → SiHCl₂* + H*"}, {"series": "dissociative adsorption, as the crystal changes (reaction: SiH₂Cl₂(g) → SiHCl₂* + H*; face: (111)-2×2 with adatoms; cover of the other sites: none; site: an adatom and the nearest rest atom)", "what_changes": "the crystal", "here": "Si, at an adatom and the nearest rest atom (bare Si and bare Si)"}], "method": {"structures": "The slab has 8 atomic layers, and was built at the bulk's r²SCAN+rVV10 lattice constants. Its lowest two layers are held, as is the underside's ending of H. The top's reconstruction and cover were chosen, and weren't tested against others. A learned potential (or in a few steps a rule) proposed the step's product, and r²SCAN+rVV10 in our DFT code relaxed it and the surface before the step. Lower forms may exist. The periodic cell is 13.31 by 13.31 Å at 60°, with about 10 Å of vacuum along z. For this record each method relaxed all but the 36 held atoms again, in that same cell, by our quasi-Newton optimiser on VASP's forces, to 0.015 eV/Å unless a doubt says otherwise.", "dft": "Plane-wave PAW DFT in VASP 6.6.1, with a cutoff of 520 eV, a 2×2 mesh of k-points shifted from Γ by 0.5 and 0.5 of a step, Gaussian smearing of 0.02 eV, a dipole correction, and no spin unless a note says so. A value is r²SCAN+rVV10's unless it names another method.", "vibrations": "Each method's force constants are from central differences of its forces, at ±0.03 Å, or ±0.015 Å for an H on C, N, O, F or another H. Only the atoms whose positions are listed move: the added and the reacting groups, some other groups whose bond to H the step stretches, shortens or turns, and some of the atoms that hold them. The others are held in place, and atoms that a translation of the slab relates share their constants.", "bands": "A band gathers nearby modes with one assignment, and gives their summed intensity and their mean wavenumber, weighted by the intensities of r²SCAN+rVV10's modes. Another method's modes, and those with every moving H replaced by D, are matched by overlap, and left out where that is poor. Modes under 300 cm⁻¹ aren't given, nor the slab's own, nor most that are dark because like groups move out of phase. A band's coupling is the kinetic energy that the held neighbours would have as free masses, as a share of its own. It's stated from 4%, where the band is less sure, and the band is left out from 8%, or from 30% for a ligand's own motion. Some that are given still lie among the slab's own phonons, and would mix with them.", "assignments": "Our code makes the assignments, by each bond's share of the potential energy and the bends' kinetic energies. Shares are rough for bends, and for bonds in a ring or a bridge, so a name with a share under half is unsure too. “On” lists a group's bonded neighbours, and a dash says nothing of a bond's order. Symmetric and antisymmetric compare a bridge's bonds to like atoms, and otherwise the like bonds of the atom that is named first. A force constant is the Cartesian one between the bond's two atoms, along the bond, and not a valence one.", "intensities": "An intensity is the usual double-harmonic one, per mole of cells, for only the named directions of the field. The normal one is from the slope of the whole cell's dipole, so it includes the slab's screening, and is that for a field in the vacuum. That slope is found from the forces in fields of ±0.1 V/Å. The in-plane one sums both directions, from PBEsol's Born charges by perturbation theory, with no dipole correction. These are rough on so few k-points, and what their sum misses zero by is taken off the slab's own heavy atoms. ", "anharmonicity": "“With anharmonicity” is an estimate for stretches of H, which takes each bond as a Morse oscillator whose exponent is from DFT's forces at ±0.06 Å, with one exponent for all of a carbon's H. It's rough for hydrogen-bonded groups."}, "known_errors": ["Against 31 measured bands of groups on semiconductors, r²SCAN+rVV10's wavenumbers (with anharmonicity for stretches of H, and otherwise harmonic) are a median 0.6% off, or 12 cm⁻¹, with 12 too high. 30 are within 6%, and the worst is 7% off. Of 23 differences of 20 cm⁻¹ or more between like bands, 23 have the right sign, and their median error is 30%. That passed our marks, which were a median of 2.5%, nine in ten within 6%, four signs in five, and differences to 50%.", "Intensities weren't checked on surfaces. In 21 measured bands of 8 small gases, r²SCAN+rVV10's are a median 18% off, and lie between 0.7 and 1.6 times the measured ones, which are themselves unsure by 10 to 20%.", "On 10 structures, letting one more shell of atoms move moved the bands above 1200 cm⁻¹ by a median of under 0.1% (at most 0.9%), and moved or split the lower ones by a median 0.7% (at most 7.4%). The former's intensities of over 10 km/mol changed by a median of under 1% (at most 87%).", "On 10 structures, a cutoff of 800 eV with finer grids (or on a metal a finer k-mesh and semicore shells) moved the bands above 1200 cm⁻¹ by a median 0.4% (at most 0.9%), and moved or split the lower ones by a median 0.2% (at most 2.1%). The former's intensities of over 10 km/mol changed by a median 3% (at most 25%).", "Wavenumbers are unscaled, and are for this one structure at rest, with its periodic images moving in phase. Overtones, Fermi resonances, line widths, temperature, other conformers and sites, and coupling to groups that are held are all left out."], "after_the_step": {"moving_atoms": "Si₃H₂Cl₂", "modes_given": "9 of 21", "bands": [{"assignment": "Si–H stretch of SiH on two Cl and Si", "at": "Si112", "modes": 1, "harmonic_per_cm": {"r²SCAN+rVV10": 2225, "rev-vdW-DF2": 2146, "PBEsol": 2150}, "with_anharmonicity_per_cm": 2146, "harmonic_with_D_per_cm": 1602, "normal_intensity_km_per_mol": {"r²SCAN+rVV10": 24, "rev-vdW-DF2": 26, "PBEsol": 17}, "in_plane_intensity_km_per_mol": {"PBEsol": 44}, "bond_Å": {"r²SCAN+rVV10": 1.478, "rev-vdW-DF2": 1.492, "PBEsol": 1.495}, "force_constant_eV_per_Å2": 17.4}, {"assignment": "Si–H stretch of SiH on three Si", "at": "Si3", "modes": 1, "harmonic_per_cm": {"r²SCAN+rVV10": 2158, "rev-vdW-DF2": 2081, "PBEsol": 2099}, "with_anharmonicity_per_cm": 2079, "harmonic_with_D_per_cm": 1552, "normal_intensity_km_per_mol": {"r²SCAN+rVV10": 5.3, "rev-vdW-DF2": 5.1, "PBEsol": 3.5}, "in_plane_intensity_km_per_mol": {"PBEsol": 0.4}, "bond_Å": {"r²SCAN+rVV10": 1.493, "rev-vdW-DF2": 1.506, "PBEsol": 1.506}, "force_constant_eV_per_Å2": 16.0}, {"assignment": "bend of SiH on two Cl and Si", "at": "Si112", "modes": 1, "harmonic_per_cm": {"r²SCAN+rVV10": 776, "rev-vdW-DF2": 740, "PBEsol": 729}, "normal_intensity_km_per_mol": {"r²SCAN+rVV10": 0.4, "rev-vdW-DF2": 0.3, "PBEsol": 0.1}, "in_plane_intensity_km_per_mol": {"PBEsol": 55}}, {"assignment": "bend of SiH on two Cl and Si", "at": "Si112", "modes": 1, "harmonic_per_cm": {"r²SCAN+rVV10": 728, "rev-vdW-DF2": 700, "PBEsol": 693}, "harmonic_with_D_per_cm": 575, "normal_intensity_km_per_mol": {"r²SCAN+rVV10": 110, "rev-vdW-DF2": 100, "PBEsol": 100}, "in_plane_intensity_km_per_mol": {"PBEsol": 0.9}}, {"assignment": "bend of SiH on three Si", "at": "Si3", "modes": 2, "harmonic_per_cm": {"r²SCAN+rVV10": 627, "rev-vdW-DF2": 602, "PBEsol": 589}, "harmonic_with_D_per_cm": 467, "normal_intensity_km_per_mol": {"r²SCAN+rVV10": 0.0, "rev-vdW-DF2": 0.0, "PBEsol": 0.0}, "in_plane_intensity_km_per_mol": {"PBEsol": 570}}, {"assignment": "antisymmetric Si–Cl stretch of Cl on Si", "at": "Cl113 Cl114", "modes": 1, "harmonic_per_cm": {"r²SCAN+rVV10": 562, "rev-vdW-DF2": 537, "PBEsol": 554}, "normal_intensity_km_per_mol": {"r²SCAN+rVV10": 1.1, "rev-vdW-DF2": 1.0, "PBEsol": 0.5}, "in_plane_intensity_km_per_mol": {"PBEsol": 100}, "bond_Å": {"r²SCAN+rVV10": 2.053, "rev-vdW-DF2": 2.072, "PBEsol": 2.059}, "force_constant_eV_per_Å2": 14.8}, {"assignment": "symmetric Si–Cl stretch of Cl on Si", "at": "Cl113 Cl114", "share_percent": 60, "mixed_with": "Si–Si stretch of SiH on two Cl and Si (29%)", "modes": 1, "harmonic_per_cm": {"r²SCAN+rVV10": 534, "rev-vdW-DF2": 512, "PBEsol": 524}, "harmonic_with_D_per_cm": 503, "normal_intensity_km_per_mol": {"r²SCAN+rVV10": 13, "rev-vdW-DF2": 11, "PBEsol": 16}, "in_plane_intensity_km_per_mol": {"PBEsol": 28}, "bond_Å": {"r²SCAN+rVV10": 2.055, "rev-vdW-DF2": 2.074, "PBEsol": 2.061}, "force_constant_eV_per_Å2": 14.6}, {"assignment": "Si–Si stretch of SiH on two Cl and Si", "at": "Si112", "share_percent": 36, "mixed_with": "symmetric Si–Cl stretch of Cl on Si (35%); motion of the slab's own bonds (25%)", "coupling_percent": 4, "modes": 1, "harmonic_per_cm": {"r²SCAN+rVV10": 449, "rev-vdW-DF2": 431, "PBEsol": 436}, "harmonic_with_D_per_cm": 441, "normal_intensity_km_per_mol": {"r²SCAN+rVV10": 15, "rev-vdW-DF2": 16, "PBEsol": 16}, "in_plane_intensity_km_per_mol": {"PBEsol": 4.3}, "bond_Å": {"r²SCAN+rVV10": 2.342, "rev-vdW-DF2": 2.351, "PBEsol": 2.35}, "force_constant_eV_per_Å2": 9.3}], "agreement": "rev-vdW-DF2's wavenumbers lie a mean 4.0% below r²SCAN+rVV10's, and it agrees on the order of 12 of 12 pairs of bands 20 to 200 cm⁻¹ apart. PBEsol's wavenumbers lie a mean 3.7% below r²SCAN+rVV10's, and it agrees on the order of 12 of 12 pairs of bands 20 to 200 cm⁻¹ apart.", "positions_Å": "Si3 5.55 1.92 16.52; Si110 9.99 1.92 17.79; Si112 9.87 2.07 20.12; Cl113 11.22 3.48 20.77; Cl114 7.96 2.69 20.59; H115 5.53 1.92 18.01; H116 10.12 0.83 20.88"}, "difference_spectrum": {"about": "r²SCAN+rVV10's harmonic spectrum of the moving groups alone, after the step less before, for a field along the normal, with Gaussian lines 20 cm⁻¹ wide at half height. These are its largest peaks above 950 cm⁻¹ that come from the bands given, each as the km/mol of one line of the same height. A band that only shifts makes a loss beside a gain, though one of the two can be too low or too weak to be listed. Gases aren't included. Nor are any groups that were held, whose intensities can change by as much or more, as an adsorbate screens or turns them.", "peaks": [{"per_cm": 2225, "gain": 24, "mostly": "Si–H stretch of SiH on two Cl and Si"}, {"per_cm": 2158, "gain": 5.2, "mostly": "Si–H stretch of SiH on three Si"}]}, "notes": ["No bands were calculated before the step, where the reacting site has only bare atoms."], "run_times": ["r²SCAN+rVV10 relaxation in VASP, after a rough warm-up in PBEsol (116 atoms): 1,422 s on 32 vCPUs (AMD EPYC).", "r²SCAN+rVV10 force constants and dipole derivatives by finite differences in VASP, after a rough warm-up in PBEsol, 2 runs (116 atoms): 9,167 to 13,985 s each on 32 vCPUs (AMD EPYC, Intel Xeon).", "r²SCAN+rVV10 forces in two fields along the normal in VASP, after a rough warm-up in PBEsol (116 atoms): 1,547 s on 32 vCPUs (AMD EPYC).", "rev-vdW-DF2 relaxation in VASP, after a rough warm-up in PBEsol (116 atoms): 1,512 s on 16 vCPUs (AMD EPYC).", "rev-vdW-DF2 force constants and dipole derivatives by finite differences in VASP, after a rough warm-up in PBEsol (116 atoms): 17,208 s on 16 vCPUs (AMD EPYC).", "rev-vdW-DF2 forces in two fields along the normal in VASP, after a rough warm-up in PBEsol (116 atoms): 1,598 s on 16 vCPUs (AMD EPYC).", "PBEsol relaxation in VASP, after a rough warm-up in PBEsol (116 atoms): 2,792 s on 16 vCPUs (AMD EPYC).", "PBEsol force constants and dipole derivatives by finite differences in VASP, after a rough warm-up in PBEsol (116 atoms): 9,394 s on 16 vCPUs (AMD EPYC).", "PBEsol Born charges by perturbation theory in VASP, after a rough warm-up in PBEsol (116 atoms): 2,689 s on 16 vCPUs (AMD EPYC).", "PBEsol forces in two fields along the normal in VASP, after a rough warm-up in PBEsol (116 atoms): 880 s on 16 vCPUs (AMD EPYC)."]}